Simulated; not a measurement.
{"formula": "LuFeO3", "space_group": "Pnma", "property": "the band gap in LAK, TASK, mTASK or HLE17, semilocal stand-ins for a hybrid", "method": {"name": "a meta-GGA made for gaps, starting from the crystal as relaxed in r²SCAN+U (U = 2.5 eV on Fe)", "program": "VASP 6.6.1", "settings": {"functional": "mTASK"}, "run_in": "mTASK", "in_general": "Each meta-GGA is self-consistent on the ground state's structure and magnetic order, without spin–orbit coupling. Against measured gaps, our mean signed errors for s–p semiconductors and for insulators over 4.5 eV were: TASK +0.1 and −0.5 eV, mTASK +0.4 and +0.5, LAK −0.2 and −2.4, HLE17 −0.3 and −1.7, and r²SCAN −0.6 and −2.5. All were low for oxides with empty d shells, and TASK averaged −0.7 in oxides and fluorides. VASP gives the levels, and our own scripts find the band edges. Any check in GPAW calls Libxc through a wrapper of our own for LAK and HLE17, and makes some of its PAW files afresh."}, "values": {"band_gap_in_mTASK_in_eV": 3.02, "excess_of_the_least_direct_gap_over_the_band_gap_in_mTASK_in_eV": 0}, "structure": {"cell": {"a": 5.553, "b": 7.588, "c": 5.204}, "sites": [["Lu", "4c", 0.0717, 0.25, 0.478], ["Fe", "4a", 0, 0, 0], ["O", "4c", 0.4519, 0.25, 0.6244], ["O", "8d", 0.1933, 0.5633, 0.6896]], "relaxed_in": "r²SCAN+U (U = 2.5 eV on Fe)", "starting_structure": "a measured one from the Crystallography Open Database"}, "notes_on_the_results": {"notes": ["Band gap in mTASK, by VASP, on the structure and in the magnetic order that r²SCAN+U gave: 3.02 eV, direct, at the zone-boundary point k = (0, 0.5, 0.5). Here k is in the reciprocal axes of the conventional cell.", "Band gap in r²SCAN+U itself, by our DFT code in the ground state: 2.74 eV, direct, at the zone-boundary point k = (0, 0.5, 0.5).", "Moments within atomic spheres in mTASK: Fe 4.01 μB (r²SCAN+U has 3.93)."]}, "run_times": {"this_calculation": ["VASP, mTASK ground state and band-edge search, including its r²SCAN start (20 atoms, 54 k-points, spin-polarised): 59 min on 16 vCPUs (Intel Xeon)."]}}